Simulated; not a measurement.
{"formula": "La2CuTiO6", "space_group": "P2_1/c", "property": "infrared spectrum", "method": {"name": "r²SCAN, from the harmonic vibrations at Γ and the Born charges, with those charges from Berry phases, and with the electronic permittivity in HSE06", "program": "dft", "known_error": "In our tests of r²SCAN on 200 measured infrared and Raman lines of 41 crystals, half of the frequencies were within 1.6% and nine in ten within 7%, soft ones worst, but no intensity was compared with a measurement; none of those tests was on a magnet."}, "notes": ["In our tests HSE06's electronic permittivity was 5% below the measured one in MnO, and 7 to 25% below PBEsol+U's in four oxides.", "By symmetry, the optical modes are 12Ag + 12Bg, seen in Raman spectra alone; and 17Au + 16Bu, seen in infrared spectra alone.", "Only a few kinds of bond are examined in naming a mode's motion, so it may also stretch others.", "The magnetic order has less symmetry than the atoms, and the modes are averaged over its domains, so any splitting that it causes is left out.", "The lines are at their harmonic, transverse frequencies. Stability away from Γ wasn't calculated. Intensities are areas, averaged over directions and for a mole of the formula as it's written. A relative one has the largest as 100, and is null where symmetry forbids the line. Brackets give the direction of the field that is absorbed. Only the main shares of the kinetic energy are given.", "The remaining notes are on the crystal's structure and ground state.", "r²SCAN can choose the wrong magnetic order, or give one to a crystal that really has none."], "caution": "Some of these results are doubtful; see the notes after them.", "structure": {"cell": {"a": 5.614, "b": 5.741, "c": 9.453, "beta": 126.06}, "sites": [["La", "4e", 0.257, 0.0464, 0.7497], ["Cu", "2a", 0, 0, 0], ["Ti", "2d", 0.5, 0, 0.5], ["O", "4e", 0.1703, 0.0212, 0.2482], ["O", "4e", 0.262, 0.6917, 0.0413], ["O", "4e", 0.3492, 0.2199, 0.0423]], "relaxed_in": "r²SCAN", "starting_structure": "a calculated one from the Materials Project"}, "values": {"infrared_active_lines": 33, "strongest_line_cm-1": 186, "its_intensity_km_per_mol": 1513, "total_intensity_km_per_mol": 12271, "highest_polar_longitudinal_frequency_cm-1": 699, "lines": [{"frequency_cm-1": 83, "symmetry": "Au (∥ b)", "relative_intensity": 0, "raman_active": false, "kinetic_energy": "La 83%"}, {"frequency_cm-1": 88, "symmetry": "Au (∥ b)", "relative_intensity": 0, "raman_active": false, "kinetic_energy": "La 86%"}, {"frequency_cm-1": 89, "symmetry": "Bu (⊥ b)", "relative_intensity": 3, "raman_active": false, "kinetic_energy": "La 77%"}, {"frequency_cm-1": 95, "symmetry": "Ag", "relative_intensity": null, "raman_active": true, "kinetic_energy": "La 96%"}, {"frequency_cm-1": 100, "symmetry": "Bg", "relative_intensity": null, "raman_active": true, "kinetic_energy": "La 97%"}, {"frequency_cm-1": 127, "symmetry": "Ag", "relative_intensity": null, "raman_active": true, "kinetic_energy": "La 78%, O 22%"}, {"frequency_cm-1": 140, "symmetry": "Bu (⊥ b)", "relative_intensity": 24, "raman_active": false, "kinetic_energy": "Cu 52%, La 25%, O 19%"}, {"frequency_cm-1": 141, "symmetry": "Bg", "relative_intensity": null, "raman_active": true, "kinetic_energy": "La 96%"}, {"frequency_cm-1": 149, "symmetry": "Ag", "relative_intensity": null, "raman_active": true, "kinetic_energy": "La 97%"}, {"frequency_cm-1": 151, "symmetry": "Au (∥ b)", "relative_intensity": 9, "raman_active": false, "kinetic_energy": "Cu 68%, La 17%"}, {"frequency_cm-1": 154, "symmetry": "Bg", "relative_intensity": null, "raman_active": true, "kinetic_energy": "O 69%, La 31%"}, {"frequency_cm-1": 156, "symmetry": "Bu (⊥ b)", "relative_intensity": 24, "raman_active": false, "kinetic_energy": "Cu 41%, La 34%, O 16%"}, {"frequency_cm-1": 159, "symmetry": "Au (∥ b)", "relative_intensity": 0, "raman_active": false, "kinetic_energy": "Cu 69%, La 20%"}, {"frequency_cm-1": 166, "symmetry": "Bu (⊥ b)", "relative_intensity": 23, "raman_active": false, "kinetic_energy": "Cu 45%, O 28%, La 19%"}, {"frequency_cm-1": 175, "symmetry": "Au (∥ b)", "relative_intensity": 20, "raman_active": false, "kinetic_energy": "Cu 44%, O 30%, Ti 23%"}, {"frequency_cm-1": 181, "symmetry": "Bu (⊥ b)", "relative_intensity": 88, "raman_active": false, "kinetic_energy": "O 48%, Cu 47%"}, {"frequency_cm-1": 181, "symmetry": "Bg", "relative_intensity": null, "raman_active": true, "kinetic_energy": "O 90%"}, {"frequency_cm-1": 186, "symmetry": "Au (∥ b)", "relative_intensity": 100, "raman_active": false, "kinetic_energy": "O 71%, Cu 15%"}, {"frequency_cm-1": 190, "symmetry": "Ag", "relative_intensity": null, "raman_active": true, "kinetic_energy": "O 76%, La 24%"}, {"frequency_cm-1": 192, "symmetry": "Bg", "relative_intensity": null, "raman_active": true, "kinetic_energy": "La 53%, O 47%"}, {"frequency_cm-1": 204, "symmetry": "Bu (⊥ b)", "relative_intensity": 11, "raman_active": false, "kinetic_energy": "O 61%, Ti 21%"}, {"frequency_cm-1": 206, "symmetry": "Au (∥ b)", "relative_intensity": 5, "raman_active": false, "kinetic_energy": "O 62%, Ti 17%, Cu 16%"}, {"frequency_cm-1": 250, "symmetry": "Ag", "relative_intensity": null, "raman_active": true, "kinetic_energy": "O 99%"}, {"frequency_cm-1": 252, "symmetry": "Au (∥ b)", "relative_intensity": 3, "raman_active": false, "kinetic_energy": "O 52%, Cu 33%"}, {"frequency_cm-1": 271, "symmetry": "Bu (⊥ b)", "relative_intensity": 88, "raman_active": false, "kinetic_energy": "O 85%"}, {"frequency_cm-1": 274, "symmetry": "Au (∥ b)", "relative_intensity": 0, "raman_active": false, "kinetic_energy": "O 63%, Ti 24%"}, {"frequency_cm-1": 280, "symmetry": "Bu (⊥ b)", "relative_intensity": 6, "raman_active": false, "kinetic_energy": "O 41%, Cu 35%, Ti 21%"}, {"frequency_cm-1": 297, "symmetry": "Ag", "relative_intensity": null, "raman_active": true, "kinetic_energy": "O 98%"}, {"frequency_cm-1": 298, "symmetry": "Bg", "relative_intensity": null, "raman_active": true, "kinetic_energy": "O 92%"}, {"frequency_cm-1": 300, "symmetry": "Au (∥ b)", "relative_intensity": 8, "raman_active": false, "kinetic_energy": "O 79%, Ti 17%"}, {"frequency_cm-1": 315, "symmetry": "Bu (⊥ b)", "relative_intensity": 8, "raman_active": false, "kinetic_energy": "O 71%, Ti 23%"}, {"frequency_cm-1": 331, "symmetry": "Au (∥ b)", "relative_intensity": 0, "raman_active": false, "kinetic_energy": "O 68%, Ti 23%"}, {"frequency_cm-1": 331, "symmetry": "Bu (⊥ b)", "relative_intensity": 69, "raman_active": false, "kinetic_energy": "Ti 60%, O 27%"}, {"frequency_cm-1": 335, "symmetry": "Ag", "relative_intensity": null, "raman_active": true, "kinetic_energy": "O 100%", "motion": "stretches Cu–O and Ti–O"}, {"frequency_cm-1": 340, "symmetry": "Ag", "relative_intensity": null, "raman_active": true, "kinetic_energy": "O 100%"}, {"frequency_cm-1": 341, "symmetry": "Bg", "relative_intensity": null, "raman_active": true, "kinetic_energy": "O 99%", "motion": "stretches Cu–O and Ti–O"}, {"frequency_cm-1": 348, "symmetry": "Bu (⊥ b)", "relative_intensity": 63, "raman_active": false, "kinetic_energy": "O 63%, Ti 29%"}, {"frequency_cm-1": 350, "symmetry": "Au (∥ b)", "relative_intensity": 71, "raman_active": false, "kinetic_energy": "Ti 72%, O 23%"}, {"frequency_cm-1": 364, "symmetry": "Bg", "relative_intensity": null, "raman_active": true, "kinetic_energy": "O 98%"}, {"frequency_cm-1": 370, "symmetry": "Bu (⊥ b)", "relative_intensity": 62, "raman_active": false, "kinetic_energy": "Ti 56%, O 40%"}, {"frequency_cm-1": 412, "symmetry": "Au (∥ b)", "relative_intensity": 16, "raman_active": false, "kinetic_energy": "O 66%, Ti 28%"}, {"frequency_cm-1": 419, "symmetry": "Ag", "relative_intensity": null, "raman_active": true, "kinetic_energy": "O 100%"}, {"frequency_cm-1": 423, "symmetry": "Bg", "relative_intensity": null, "raman_active": true, "kinetic_energy": "O 100%"}, {"frequency_cm-1": 433, "symmetry": "Ag", "relative_intensity": null, "raman_active": true, "kinetic_energy": "O 100%"}, {"frequency_cm-1": 439, "symmetry": "Bu (⊥ b)", "relative_intensity": 0, "raman_active": false, "kinetic_energy": "O 81%"}, {"frequency_cm-1": 470, "symmetry": "Bu (⊥ b)", "relative_intensity": 1, "raman_active": false, "kinetic_energy": "O 92%", "motion": "stretches Ti–O"}, {"frequency_cm-1": 477, "symmetry": "Au (∥ b)", "relative_intensity": 0, "raman_active": false, "kinetic_energy": "O 84%"}, {"frequency_cm-1": 486, "symmetry": "Au (∥ b)", "relative_intensity": 32, "raman_active": false, "kinetic_energy": "O 95%", "motion": "stretches Ti–O and Cu–O"}, {"frequency_cm-1": 489, "symmetry": "Ag", "relative_intensity": null, "raman_active": true, "kinetic_energy": "O 100%", "motion": "stretches Cu–O and Ti–O"}, {"frequency_cm-1": 499, "symmetry": "Bg", "relative_intensity": null, "raman_active": true, "kinetic_energy": "O 100%"}, {"frequency_cm-1": 506, "symmetry": "Au (∥ b)", "relative_intensity": 0, "raman_active": false, "kinetic_energy": "O 81%, Ti 18%", "motion": "stretches Ti–O"}, {"frequency_cm-1": 514, "symmetry": "Bu (⊥ b)", "relative_intensity": 24, "raman_active": false, "kinetic_energy": "O 90%", "motion": "stretches Ti–O and Cu–O"}, {"frequency_cm-1": 525, "symmetry": "Au (∥ b)", "relative_intensity": 0, "raman_active": false, "kinetic_energy": "O 87%", "motion": "stretches Cu–O and Ti–O"}, {"frequency_cm-1": 537, "symmetry": "Bu (⊥ b)", "relative_intensity": 49, "raman_active": false, "kinetic_energy": "O 94%", "motion": "stretches Cu–O and Ti–O"}, {"frequency_cm-1": 616, "symmetry": "Bg", "relative_intensity": null, "raman_active": true, "kinetic_energy": "O 99%", "motion": "stretches Cu–O and Ti–O"}, {"frequency_cm-1": 666, "symmetry": "Bg", "relative_intensity": null, "raman_active": true, "kinetic_energy": "O 99%", "motion": "stretches Ti–O and Cu–O"}, {"frequency_cm-1": 691, "symmetry": "Ag", "relative_intensity": null, "raman_active": true, "kinetic_energy": "O 100%", "motion": "stretches Ti–O and Cu–O"}]}, "ground_state": {"method": "r²SCAN", "program": "dft", "energy_above_hull_meV_per_atom": 29, "magnetic_order": "antiferromagnetic"}, "notes_on_the_results": {"notes": ["The second strongest line, at 271 cm⁻¹, is 88% as strong as the strongest, so a small error could make them change places.", "The Born charges, as means over directions and each element's atoms, are 4.30 for La, 2.33 for Cu, 5.85 for Ti and −2.79 for O. A line's dipole needn't follow from the mean Born charges, since their principal values run from −3.93 to −1.90 for O.", "The remaining notes are on the crystal's structure and ground state.", "In rougher runs, whose k-points may differ, another magnetic order lies only 0.2 meV per Cu above the one that is given, and has a gap in r²SCAN that is about 0.3 eV wider.", "Without a U, the gap in r²SCAN of a compound with moments on an open d shell can be several times too narrow."]}, "run_times": {"this_property": ["r²SCAN finite-difference Γ-point phonons with their ground state (40 atoms, 50 k-points, spin-polarised): 35 min on 16 vCPUs (Intel Xeon).", "r²SCAN single point with Berry-phase polarisation, 61 runs (40 atoms, 147 k-points, spin-polarised): 64 s to 11 min each on 16 vCPUs, summing to 3.5 h.", "HSE06 single point (40 atoms, 18 k-points, spin-polarised): 2.2 min on 16 vCPUs (Intel Xeon).", "HSE06 DFPT permittivity and Born charges with their ground state (40 atoms, 18 k-points, further k-points of its own for the field's response, spin-polarised): 9.4 min on 32 vCPUs (AMD EPYC).", "Together these used 71 vCPU-hours."]}}